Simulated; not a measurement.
{"formula": "Rb2PbZrSe4", "space_group": "P2/m", "property": "relaxed structure and formation energy", "method": {"name": "r²SCAN+rVV10", "program": "dft"}, "notes": ["A learned potential took the relaxation's first steps, and DFT finished it. No distortion of lower symmetry was looked for, except any that an order of spins or orbitals brings, so the crystal may be unstable against one.", "The values with spin–orbit coupling rest on a further run, with no atom moved. All the others leave it out. In our tests on four compounds of Pb, formation energies lay 0.12 eV per atom below measured enthalpies on average without the coupling, and 0.03 below with it.", "The hull is built from a list of measured and predicted phases of these elements, in the same method. Most of those were relaxed by a learned potential and then loosely by DFT, which in a few left the potential's cell as it was.", "In our tests the cohesive energies of 22 transition metals missed by 0.4 eV per atom on average, and a compound carries its elements' errors in proportion.", "Without spin–orbit coupling, which lowers free atoms of Tl, Pb, Bi and Po, the cohesive energy is too high.", "A label such as Rb1 counts that element's sites, in the structure's order.", "The formation energy is relative to bcc Rb, fcc Pb, ω-Zr (lower in r²SCAN+rVV10 than its usual form) and trigonal Se.", "Our list of phases has no other structure of this formula, so none was compared."], "caution": "Some of these results are doubtful; see the notes after them.", "structure": {"cell": {"a": 7.468, "b": 4.132, "c": 8.124, "beta": 106.18}, "sites": [["Rb", "1a", 0, 0, 0], ["Rb", "1e", 0.5, 0.5, 0], ["Pb", "1f", 0, 0.5, 0.5], ["Zr", "1g", 0.5, 0, 0.5], ["Se", "2m", 0.2667, 0, 0.6991], ["Se", "2n", 0.2938, 0.5, 0.3088]], "relaxed_in": "r²SCAN+rVV10", "before_relaxation": {"source": "a calculated one from the Alexandria database", "space_group": "P2/m", "cell": {"a": 7.564, "b": 4.192, "c": 8.229, "beta": 106.35}, "sites": [["Rb", "1a", 0, 0, 0], ["Rb", "1e", 0.5, 0.5, 0], ["Pb", "1f", 0, 0.5, 0.5], ["Zr", "1g", 0.5, 0, 0.5], ["Se", "2m", 0.2676, 0, 0.6972], ["Se", "2n", 0.295, 0.5, 0.3105]]}}, "values": {"formation_energy_eV_per_atom": -1.342, "energy_above_hull_meV_per_atom": 15, "cohesive_energy_eV_per_atom": 4.04, "band_gap_eV": 0.61, "gap_is_direct": false, "least_direct_gap_eV": 0.76, "density_g_per_cm3": 5.42, "volume_Å3_per_atom": 30.1, "magnetic_order": "none", "formation_energy_with_spin_orbit_eV_per_atom": -1.313, "band_gap_with_spin_orbit_eV": 0.57, "least_direct_gap_with_spin_orbit_eV": 0.72, "dimensions_of_bonding": 3, "is_polar": false, "nearest_neighbours_Å": {"Zr–Se": 2.69, "Pb–Se": 3.01, "Rb–Se": 3.29}, "neighbours": {"Rb1": "6 Se (4 at 3.51 and 2 at 3.56 Å) [RbSe₆ octahedron, angles 72 to 108°]", "Rb2": "6 Se (2 at 3.29 and 4 at 3.30 Å)", "Pb": "6 Se (4 at 3.01 and 2 at 3.02 Å) [PbSe₆ octahedron, angles 79 to 101°]", "Zr": "6 Se (2 at 2.69 and 4 at 2.78 Å) [ZrSe₆ octahedron, angles 84 to 96°]", "Se1": "1 Zr at 2.69 Å, 2 Pb at 3.01 Å and 3 Rb (2 at 3.30 and 1 at 3.56 Å)", "Se2": "2 Zr at 2.78 Å, 1 Pb at 3.02 Å and 3 Rb (1 at 3.29 and 2 at 3.51 Å)"}, "lowest_mixture_of_other_formulas": [{"formula": "Rb2ZrSe3", "space_group": "Cmcm", "share_of_atoms": 0.75, "formation_energy_eV_per_atom": -1.586, "structure_is_by_analogy": true}, {"formula": "PbSe", "space_group": "Fm-3m", "share_of_atoms": 0.25, "formation_energy_eV_per_atom": -0.669, "structure_is_from": "the Materials Project"}], "energy_above_that_mixture_meV_per_atom": 15}, "notes_on_the_results": {"notes": ["With a gap as narrow as this crystal's, r²SCAN+rVV10 can put the wrong valley lowest, as it does in Ge.", "Through its 6 Se, Pb shares edges with 2 Pb and 4 Zr. Through its 6 Se, Zr shares edges with 4 Pb and 2 Zr. That count leaves out Rb.", "No moments survive from a start with parallel spins.", "The band gap is indirect, from the zone-boundary point k = (0.5, 0, 0) to Γ. The least direct gap lies at the zone-boundary point k = (0.5, 0, 0). Here k is in the reciprocal axes of the conventional cell.", "Spin–orbit coupling changes the gap by at most a third, and on average narrows the direct gaps by under a third of the least one, so the bands are taken not to be inverted by it.", "Spin–orbit coupling narrows the gap in r²SCAN+rVV10 little, if at all. In our tests on such compounds of Pb, Bi or Po, that gap was typically 20 to 30% narrower than HSE06's, which may itself be too wide."], "on_the_method": {"known_error": "On compounds with a large volume per atom in our tests, it missed measured formation enthalpies by 0.06 eV per atom and volumes by 1.7% on average. Its competing phases and elements may have used any of our builds. Put on one zero, their energies agreed within 0.13 meV per atom in nine of ten, but about one magnetic run in fifty ended in another state."}}, "run_times": {"relaxation_and_ground_state": ["The learned potential PET-MAD, first guess at the structure, which DFT may not use (8 atoms): 8 s on 4 vCPUs (Intel Xeon).", "r²SCAN+rVV10 single point, 4 runs (8 atoms): from 7 s (50 k-points) to 36 s (192 k-points) on 4 vCPUs (Intel Xeon), summing to 67 s.", "r²SCAN+rVV10 relaxation (8 atoms, 80 k-points, 5 steps): 7 s on 16 vCPUs (Intel Xeon).", "r²SCAN+rVV10 single point with band energies (8 atoms, 100 k-points, bands at 181 k-points): 8 s on 16 vCPUs (Intel Xeon).", "r²SCAN+rVV10 single point with band energies (8 atoms, 100 k-points, bands at 32 k-points): 15 s on 4 vCPUs (Intel Xeon).", "r²SCAN+rVV10+SOC single point with band energies, 2 runs (8 atoms, 50 k-points): 7 s (bands at 12 k-points) and 10 s (with a search for the band edges over many further k-points) on 16 vCPUs (Intel Xeon).", "Together these used 15 vCPU-minutes."]}}